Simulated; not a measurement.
{"formula": "YZrRuIr", "space_group": "F-43m", "property": "plasma frequency and Fermi velocity", "method": {"name": "r²SCAN", "program": "The DFT code and BoltzTraP2 26.3.1", "known_error": "In our tests on 28 metals, its plasma frequencies missed the measured ones by 13% in the median and were mostly too high, most of all in the magnets Fe and FeSn, at 1.7 and 2.6 times the measured."}, "notes": ["BoltzTraP2 interpolated the bands from 4285 irreducible k-points. The sums over the Fermi surface are at 300 K, without spin–orbit coupling. The plasma frequency is Drude's, unscreened. All electrons are taken to have one mean free path λ, which isn't calculated. Correlations that make electrons heavier are left out."], "structure": {"cell": {"a": 6.669}, "sites": [["Y", "4a", 0, 0, 0], ["Zr", "4b", 0.5, 0.5, 0.5], ["Ru", "4c", 0.25, 0.25, 0.25], ["Ir", "4d", 0.75, 0.75, 0.75]], "relaxed_in": "r²SCAN", "starting_structure": "a calculated one from the Alexandria database"}, "values": {"plasma_frequency_eV": 3.57, "rms_fermi_velocity_1e5_m_per_s": 5.27, "resistivity_times_mean_free_path_1e-16_ohm_m2": 22.6}, "ground_state": {"method": "r²SCAN", "program": "dft", "energy_above_hull_meV_per_atom": 77, "magnetic_order": "none"}, "notes_on_the_results": {"notes": ["On their own k-mesh, these sums have 0.32 states per eV and atom at the Fermi level."]}, "run_times": {"this_property": ["r²SCAN single point with band energies, 9 runs (4 atoms, 9×9×9 k-mesh): from 10 s (bands at 45 k-points) to 27 s (bands at 624 k-points) on 4 vCPUs (Intel Xeon), summing to 3.2 min.", "r²SCAN single point with band energies, 3 runs (4 atoms, 9×9×9 k-mesh): from 19 s (bands at 2,143 k-points) to 20 s (bands at 2,142 k-points) on 16 vCPUs (Intel Xeon), summing to 59 s.", "BoltzTraP2, band interpolation and Boltzmann transport, 5 runs (4 atoms, 4 bands): from 9 s (45 irreducible k-points) to 46 s (1,540 irreducible k-points) on 4 vCPUs (AMD EPYC), summing to 92 s.", "BoltzTraP2, band interpolation and Boltzmann transport (4 atoms, 4 bands, 4,285 irreducible k-points): 3.4 min on 32 vCPUs (Intel Xeon).", "Together these used 2.4 vCPU-hours."]}}